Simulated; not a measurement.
{"formula": "Tl2CdGeTe4", "space_group": "I-42m", "property": "orbital make-up of the electronic states", "method": {"name": "r²SCAN+rVV10, with Löwdin's projections of the states", "program": "our DFT code", "known_error": "In our tests on 61 crystals, our DFT code and VASP agreed within 0.05 eV on a centre and 1 point on a share nine times in ten, but another choice of orbitals often changes a share by 10 to 60% of itself, and typically moves a centre by 0.1 eV, or by 0.3 for an early metal's d and 0.7 for a metal's p."}, "notes": ["Our DFT code projects the states on free atoms' orbitals, made orthogonal by Löwdin's method, and our own script averages over energy, so counts and shares are approximate.", "A shell's centre is the mean energy of the middle 80% of its filled states, over all its element's atoms, and its marks are the means around their 10% and 90% points. Its count includes its share of the bonds, so a formally empty shell has one too.", "In our tests against measurement (in arXiv:1505.05245 and arXiv:2007.11150), r²SCAN put the d states of Zn and Cd 1.6 to 3.2 eV too high.", "Energies are from the valence-band top, and states are counted down to −17 eV. A shell may have gaps between its marks, so its centre is a mean and needn't be a level. Weight in a distant band can pull a mark far out, and the centre too.", "The shares of the highest filled and the lowest empty state are means over any states that are degenerate with them. Those within 0.3 eV can differ, since a flatter band nearby can outweigh that state.", "The rest of the states lies in shells that aren't named, such as most elements' outer s, or in no orbital, as between the atoms. Most metals' empty p shells aren't projected on, so their neighbours' counts and shares take in part of that weight.", "These states are calculated without spin–orbit coupling, which would split Te 5p and Tl 6p."], "caution": "The crystal's structure or ground state is in some doubt; see the notes after the results.", "structure": {"cell": {"a": 8.443, "c": 7.102}, "sites": [["Tl", "4c", 0, 0.5, 0], ["Cd", "2a", 0, 0, 0], ["Ge", "2b", 0, 0, 0.5], ["Te", "8i", 0.174, 0.174, 0.2753]], "relaxed_in": "r²SCAN+rVV10", "starting_structure": "a measured one from the Crystallography Open Database"}, "values": {"filled_shells": {"Tl 6s": {"electrons_per_atom": 1.9, "centre_eV": -4.96, "lower_mark_eV": -6.6, "upper_mark_eV": -1.3}, "Tl 6p": {"electrons_per_atom": 1.2, "centre_eV": null, "lower_mark_eV": null, "upper_mark_eV": -1.3}, "Cd 4d": {"electrons_per_atom": 10.0, "centre_eV": -8.67, "lower_mark_eV": -8.9, "upper_mark_eV": -8.5}, "Ge 4s": {"electrons_per_atom": 1.4, "centre_eV": -9.3, "lower_mark_eV": -12.5, "upper_mark_eV": -6.7}, "Ge 4p": {"electrons_per_atom": 2.5, "centre_eV": null, "lower_mark_eV": null, "upper_mark_eV": -2.2}, "Te 5s": {"electrons_per_atom": 1.8, "centre_eV": -10.84, "lower_mark_eV": -12.3, "upper_mark_eV": -6.4}, "Te 5p": {"electrons_per_atom": 4.4, "centre_eV": -2.22, "lower_mark_eV": -5.3, "upper_mark_eV": -0.8}}, "shares_within_0.3_eV_of_the_valence_band_top_percent": {"Te 5p": 70, "Tl 6s": 27, "Tl 6p": 1, "the rest": 2}, "shares_within_0.3_eV_of_the_conduction_band_bottom_percent": {"Te 5p": 46, "Ge 4s": 19, "Tl 6p": 19, "Te 5s": 3, "Ge 4p": 1, "Tl 6s": 1, "the rest": 9}, "shares_of_the_highest_filled_state_percent": {"Te 5p": 69, "Tl 6s": 29, "the rest": 2}, "shares_of_the_lowest_empty_state_percent": {"Te 5p": 39, "Ge 4s": 20, "Tl 6p": 18, "Te 5s": 5, "Ge 4p": 3, "the rest": 15}}, "ground_state": {"method": "r²SCAN+rVV10", "program": "our DFT code", "energy_above_hull_meV_per_atom": 0, "magnetic_order": "none"}, "notes_on_the_results": {"notes": ["Part of Tl 6p lies far down, among the s bands, which pull its lower mark down to −11.5 eV, and can pull its centre too, which comes out at −4.22 eV, so neither is given as a value.", "Part of Ge 4p lies far down, among the s bands, which pull its lower mark down to −11.2 eV, and can pull its centre too, which comes out at −4.75 eV, so neither is given as a value.", "The remaining notes are on the crystal's structure and ground state.", "In r²SCAN+rVV10, a gap as narrow as this crystal's is often half the real one, or less."]}, "run_times": {"this_property": ["Our DFT code, r²SCAN+rVV10 single point with density of states (8 atoms, 6×6×6 k-mesh, 10×10×10 k-mesh for the density of states): 22 s on 16 vCPUs (AMD EPYC)."]}}